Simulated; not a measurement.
{"material": "AlN with B on 8.33% of the cation sites, as a (0001) film at +2% biaxial strain", "series": ["AlN with 4 X on cation sites, in a cell of 48 formula units, as a film at +2% strain: the element X changes", "AlN with n B on cation sites, in a cell of 48 formula units, as a film at +2% strain: the number n changes", "AlN with 4 B on cation sites, in a cell of 48 formula units, as a film: the strain changes", "Wurtzites with 4 B on cation sites, in a cell of 48 formula units, as a film at +2% strain: the host changes"], "method": "Plane-wave PAW DFT in our DFT code, with static nuclei, in a neutral periodic cell of 48 formula units, Al44B4N48. Structures were searched with the learned potential PET-MAD, which also proposed the steps, and relaxed on r²SCAN+rVV10's forces at the k-point (¼, ¼, ¼). Values in r²SCAN, PBEsol and LDA are each relaxed again in that functional, on its own lattice, and HSE06's are single points on the r²SCAN+rVV10 structures. Energies, gaps and charges are taken on four k-points that include Γ, after a search for lower electronic states, which also tries spin in the main method, and in the others if the gap is narrow. A gap is between the last filled and the first empty level there, a defect's included. The smooth cutoff is centred at 570 eV, or 510 eV in HSE06. The film is a bulk cell with no surfaces, whose plane is held at this strain from the same composition's stress-free wurtzite phase (positive is tensile). Its height is free. The cations are in one fixed quasi-random arrangement. Coordinations are Hoppe's effective ones, with their weighted bond lengths. The layered structure is the wurtzite's own cell, relaxed with each column's mean buckling held at zero, so it needn't be a minimum. Two cells' levels are lined up by the mean electrostatic potential at their N atoms. There is no vibrational, surface or interface energy.", "known_errors": ["The checks against measurements give mean differences, for r²SCAN+rVV10 unless another method is named. Our marks were set beforehand. A value's is in brackets, and changes between compositions or stresses have to be within 50% of their size, with 80% going the right way.", "The lattice constant a, against AlScN and GaScN films: 0.8% off on 13 values (mark 1%); the changes are 31% off; 9 of 9 go the right way. This met our marks.", "The ratio c/a, against AlScN, AlBN, GaScN and ZnMgO films: 0.9% off on 20 values (mark 1.5%); the changes are 33% off; 12 of 12 go the right way. This met our marks.", "The HSE06 gap, against AlScN, AlBN, AlYN and ZnMgO films: 12% off on 13 values (mark 10%); the changes are 39% off; 7 of 8 go the right way. This missed our marks.", "The dopant's share past which rock salt is lower than wurtzite, against where it first appears in films: 33% off on 4 values (mark 25%). This missed our marks. It's 49% against 35 to 40% in AlScN, 37% against 58% in ZnMgO, and 19% against 30% in AlCrN.", "Other dopants weren't checked, nor the effects of vacancies or strain.", "VASP's r²SCAN+rVV10 differs by 1% on 7 energies (of 339 meV per formula unit on average).", "In undoped crystals, on 33 energies (of 350 meV per formula unit on average), the differences from the RPA are 3% for r²SCAN+rVV10, 5% for r²SCAN, 9% for PBEsol, 6% for LDA and 4% for HSE06.", "A doped cell's stress-free phases are searched twice, the second time harder. So a lower form may remain.", "Another quasi-random arrangement of the dopants changed 36 energies between phases by 5% on average, and 27 meV per formula unit at most."], "energy_over_the_wurtzite_phase_meV_per_formula_unit": {"layered hexagonal (held flat)": {"r²SCAN+rVV10": 286.0, "r²SCAN": 289.8, "PBEsol": 261.6, "LDA": 267.7, "HSE06": 283.9, "methods_agree_on_the_sign": "yes"}}, "lowest_of_these": {"r²SCAN+rVV10": "wurtzite", "r²SCAN": "wurtzite", "PBEsol": "wurtzite", "LDA": "wurtzite", "HSE06": "wurtzite"}, "changes": {"from": "AlN with B on 8.33% of the cation sites, as a (0001) film at 0% biaxial strain", "the layered hexagonal (held flat) phase's energy over the wurtzite phase's, in meV per formula unit": {"r²SCAN+rVV10": -113.9, "r²SCAN": -110.3, "PBEsol": -112.0, "LDA": -117.9, "HSE06": -111.7, "methods_agree_on_the_sign": "yes"}, "the wurtzite phase's gap, in eV": {"r²SCAN+rVV10": -0.4, "r²SCAN": -0.39, "PBEsol": -0.37, "LDA": -0.38, "HSE06": -0.39, "methods_agree_on_the_sign": "yes"}, "the wurtzite phase's last filled and first empty levels, in eV": {"HSE06": [0.21, -0.18]}}, "phases": {"wurtzite": {"search": "PET-MAD relaxed 17 starts, of which 17 kept this phase, and r²SCAN+rVV10 refined 1.", "r²SCAN+rVV10": {"a_A": 3.122, "c_A": 4.848, "c_over_a": 1.553, "mean_u": 0.3867, "least_and_most_buckling_of_a_column_A": [0.5, 0.69], "volume_per_cation_site_A3": 20.47, "by_element": {"Al": {"coordination": 4.0, "bond_A": 1.902, "bader_charge_e": 2.5}, "B": {"coordination": 3.9, "bond_A": 1.674, "bader_charge_e": 2.17}, "N": {"coordination": 3.8, "bond_A": 1.869, "bader_charge_e": -2.47}}, "mean_stress_in_the_plane_GPa": 9.2}, "r²SCAN": {"a_A": 3.126, "c_A": 4.855}, "PBEsol": {"a_A": 3.131, "c_A": 4.851}, "LDA": {"a_A": 3.107, "c_A": 4.813}, "gap_eV": {"r²SCAN+rVV10": 4.54, "r²SCAN": 4.56, "PBEsol": 3.79, "LDA": 4.07, "HSE06": 5.3}}, "layered hexagonal (held flat)": {"r²SCAN+rVV10": {"a_A": 3.122, "c_A": 4.431, "c_over_a": 1.419, "mean_u": 0.5, "least_and_most_buckling_of_a_column_A": [0.0, 0.0], "volume_per_cation_site_A3": 18.71, "by_element": {"Al": {"coordination": 3.8, "bond_A": 1.865, "bader_charge_e": 2.52}, "B": {"coordination": 3.0, "bond_A": 1.516, "bader_charge_e": 2.29}, "N": {"coordination": 3.2, "bond_A": 1.788, "bader_charge_e": -2.5}}, "mean_stress_in_the_plane_GPa": -13.4}, "r²SCAN": {"a_A": 3.126, "c_A": 4.448}, "PBEsol": {"a_A": 3.131, "c_A": 4.432}, "LDA": {"a_A": 3.107, "c_A": 4.38}, "gap_eV": {"r²SCAN+rVV10": 3.94, "r²SCAN": 3.95, "PBEsol": 3.25, "LDA": 3.46, "HSE06": 4.66}, "last_filled_and_first_empty_levels'_shifts_from_the_wurtzite_phase_eV": {"HSE06": [1.01, 0.37]}}}, "r²SCAN+rVV10_structure_of_the_wurtzite_phase": {"cell_A": [[9.367, 0.0, 0.0], [0.0, 10.817, 0.0], [0.0, 0.0, 9.695]], "fractional_positions": {"Al": "0.0008 0.9978 0.0002; 0.1684 0.2501 0.9998; 0.9994 0.1670 0.2495; 0.1733 0.4176 0.2550; 0.0046 0.0010 0.4998; 0.1723 0.2471 0.5002; 0.9998 0.1660 0.7510; 0.1723 0.4155 0.7427; 0.0015 0.4994 0.9999; 0.1693 0.7503 0.9992; 0.9973 0.6663 0.2497; 0.1727 0.9176 0.2555; 0.0060 0.5021 0.5006; 0.1736 0.7467 0.5006; 0.9989 0.6670 0.7508; 0.1697 0.9164 0.7430; 0.3341 0.9995 0.9981; 0.4986 0.2537 0.9931; 0.3366 0.1630 0.2535; 0.4962 0.4234 0.2526; 0.4943 0.2543 0.5044; 0.3352 0.1698 0.7448; 0.3343 0.4995 0.9919; 0.5023 0.7483 0.0039; 0.3378 0.6595 0.2545; 0.4989 0.9152 0.2549; 0.4959 0.7476 0.4941; 0.3388 0.6610 0.7435; 0.4988 0.9161 0.7436; 0.6646 0.0002 0.9997; 0.8327 0.2515 0.0009; 0.6646 0.1702 0.2498; 0.8307 0.4235 0.2511; 0.6600 0.0038 0.5002; 0.8332 0.2525 0.5002; 0.6651 0.1725 0.7503; 0.8279 0.4172 0.7494; 0.6627 0.5035 0.9988; 0.8278 0.7474 0.0046; 0.8281 0.9136 0.2511; 0.6560 0.5011 0.4984; 0.8308 0.7492 0.4943; 0.6615 0.6628 0.7488; 0.8307 0.9152 0.7488", "B": "0.3354 0.9993 0.5074; 0.5010 0.4169 0.7491; 0.3413 0.4943 0.5092; 0.6644 0.6667 0.2574", "N": "0.0001 0.9959 0.1970; 0.1696 0.2494 0.1970; 0.0010 0.1691 0.4437; 0.1881 0.4224 0.4535; 0.9992 0.9985 0.6938; 0.1660 0.2483 0.6930; 0.9998 0.1663 0.9466; 0.1674 0.4163 0.9384; 0.0034 0.4987 0.1965; 0.1706 0.7499 0.1970; 0.0023 0.6697 0.4432; 0.1874 0.9230 0.4524; 0.9996 0.5000 0.6945; 0.1690 0.7465 0.6941; 0.9988 0.6680 0.9474; 0.1685 0.9169 0.9391; 0.3360 0.9985 0.1901; 0.4993 0.2563 0.1913; 0.3362 0.1483 0.4514; 0.4788 0.4237 0.4463; 0.3355 0.0023 0.6742; 0.5002 0.2698 0.6993; 0.3339 0.1654 0.9396; 0.4991 0.4190 0.9194; 0.3337 0.4992 0.1845; 0.5160 0.7416 0.2040; 0.3345 0.6445 0.4516; 0.4805 0.9236 0.4506; 0.3515 0.4902 0.6807; 0.5014 0.7494 0.6874; 0.3356 0.6664 0.9401; 0.4990 0.9148 0.9405; 0.6639 0.0014 0.1960; 0.8319 0.2540 0.1955; 0.6627 0.1723 0.4451; 0.8316 0.4209 0.4462; 0.6647 0.0040 0.6941; 0.8340 0.2508 0.6946; 0.6661 0.1677 0.9445; 0.8309 0.4189 0.9455; 0.6628 0.5180 0.1993; 0.8139 0.7402 0.2017; 0.6640 0.6673 0.4245; 0.8312 0.9188 0.4452; 0.6474 0.4916 0.6952; 0.8290 0.7462 0.6899; 0.6650 0.6670 0.9401; 0.8320 0.9147 0.9456"}}, "run_times": ["one phase's search with PET-MAD, and its r²SCAN+rVV10 relaxations in our DFT code (96 atoms): 126 s on 4 vCPUs (AMD EPYC).", "one phase's search with PET-MAD, and its r²SCAN+rVV10 relaxations in our DFT code (96 atoms): 102 s on 8 vCPUs (AMD EPYC).", "one phase's r²SCAN+rVV10 relaxations in our DFT code as a clamped film, with starts and steps from PET-MAD (96 atoms): 137 s on 4 vCPUs (AMD EPYC).", "one route's r²SCAN+rVV10 relaxations and elastic bands in our DFT code, with starts and steps from PET-MAD (96 atoms): 637 s on 8 vCPUs (AMD EPYC).", "r²SCAN+rVV10 single points in our DFT code, with a search for lower electronic states and Bader charges (96 atoms): 103 s on 16 vCPUs (AMD EPYC).", "the phases, bands and saddle relaxed again in r²SCAN, in our DFT code, with steps from PET-MAD (96 atoms): 458 s on 8 vCPUs (AMD EPYC).", "r²SCAN single points in our DFT code, with a search for lower electronic states (96 atoms): 22 s on 16 vCPUs (AMD EPYC).", "the phases, bands and saddle relaxed again in PBEsol, in our DFT code, with steps from PET-MAD (96 atoms): 282 s on 8 vCPUs (AMD EPYC).", "PBEsol single points in our DFT code, with a search for lower electronic states (96 atoms): 33 s on 16 vCPUs (AMD EPYC).", "the phases, bands and saddle relaxed again in LDA, in our DFT code, with steps from PET-MAD (96 atoms): 321 s on 8 vCPUs (AMD EPYC).", "LDA single points in our DFT code, with a search for lower electronic states (96 atoms): 28 s on 16 vCPUs (AMD EPYC).", "HSE06 single points in our DFT code, with a search for lower electronic states (96 atoms): 25 s on one H200."]}